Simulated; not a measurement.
{"material": "amorphous SiO₂/largely crystalline HfO₂ with an oxide layer of 75% Al and 25% Lu", "family": "dipole layers between amorphous silica and largely crystalline hafnia", "design": {"dopant": "Al", "codopant": "Lu", "share": 25}, "added_cations_1e14_per_cm2": {"Al": 5.44, "Lu": 1.81}, "method": "Learned potentials made this structure. NEP89 quenched the two films, and PET-MAD relaxed them, and then, with every mass set to 25 u, melted the middle of the stack at 5000 K, held it at 3200 K for 4.5 ps, cooled it to 1400 K in 9 ps and then to 100 K, and relaxed it. r²SCAN at 500 eV (PAW, Γ point, dipole correction) then relaxed it for up to 12 steps, towards 0.12 eV/Å. Atoms tagged 0 stayed where the potentials put them, and those tagged 2 moved as one body. The undoped stacks' and crystalline oxides' values were calculated beforehand in the DFT code, with the same PAW files. A threshold shift is the vacuum step of a blank, which is the same stack with a layer of HfO₂, less this stack's.", "check_against_measurements": "This method missed its check: for six elements, differences between mean shifts were 0.32 V off, where 0.25 was allowed and predicting no change gives 0.44. That supports a large change's direction, and not its size. The other quantities are unchecked. Measured with Al alone, in other stacks: +40 mV for each 10¹⁴/cm² (Suarez-Segovia et al., IEEE Electron Device Letters), and +0.12 V for 0.56 nm of its oxide (Zheng et al., IEEE Transactions on Electron Devices, 2022). No measured shift was compared for Lu.", "limits": "There is no silicon channel, gate metal or fixed charge, and the layer was put at the interface by hand. The potentials have no explicit long-range electrostatics. PET-MAD's energies favour large dipoles more than r²SCAN's do, so it probably exaggerates differences between layers. The slab's free faces can set its gap. The melt's height is fixed by an assumed volume for each oxide, which the added thickness mostly repeats.", "note": "This is one small glass. Its step scatters from glass to glass by 0.6 to 1.2 V, depending on the layer, so only the mean of many is a prediction. A state's shares are as the DFT code divides it among the atoms, and another division would give other shares.", "zero_of_the_shifts": "The blank only adds HfO₂ to HfO₂, which should shift nothing, yet its vacuum step lies 0.26 ± 0.05 V from that of the stack with no layer, for an unknown cause. So the zero of these shifts is unsure by about that much, and those from the blank were mostly more negative than the measured ones. This layer's mean shift is negative from the blank and positive from the stack with no layer, so the calculation doesn't show which way it moves a threshold.", "threshold_shift_of_all_cells_V": {"mean": -0.041, "standard_error": 0.077, "cells": 127, "mean_from_the_stack_with_no_layer": 0.223}, "r2SCAN": {"vacuum_step_hafnia_less_silica_eV": -2.688, "slab_gap_eV": 3.468, "highest_filled_state_shares": {"O": 0.95, "Si": 0.03, "Hf": 0.0, "Al": 0.01, "Lu": 0.0}, "lowest_empty_state_shares": {"O": 0.39, "Si": 0.0, "Hf": 0.61, "Al": 0.0, "Lu": 0.0}, "threshold_shift_V": 1.399, "largest_force_left_eV_per_angstrom": 0.112, "dopants": {"Al": {"effective_coordination_number": 4.15, "oxygen_bond_angstrom": 1.787, "share_of_its_oxygens_on_Si": 0.38, "share_of_its_oxygens_on_Hf": 0.62}, "Lu": {"effective_coordination_number": 5.02, "oxygen_bond_angstrom": 2.187, "share_of_its_oxygens_on_Si": 0.36, "share_of_its_oxygens_on_Hf": 0.55}}, "Si_O_Si_bridges": 41, "oxygens_on_one_Si": 14, "O_O_bonds": 0}, "structure_from_the_learned_potentials": {"cell_angstrom": [10.5, 10.5, 28.0], "elements": "O O O Si O Si Si Si Si O O O Si O O Si O O Si O Si O O Si O Si O Si O Si O O O O O Si O O Si O Si O O O O O O Si O O O O O O O Si O Si Si Si Si O Si O O O O O Si O O O O Hf O Hf Hf O O O O O O O O O Hf Hf O O O Hf O Hf O O O O Hf O Hf O O O Hf O Hf Hf O O O O Hf Hf Hf O Hf Hf O Hf O O O Hf Hf Hf O O O Hf O Hf O O O O O O O O Hf O O O O O O O Al Al Lu O O Al Al Al O O O O Lu O O Al", "tags": "10100111100101111100001100001000111111010101001000010001111010110101010022122122122221112121112222212211211121221221111211112212122111212111122211111111111111111111", "positions_angstrom": [[0.961, 4.236, 10.493], [8.64, 5.703, 7.584], [2.264, 9.765, 9.093], [5.654, 4.928, 6.774], [6.681, 10.021, 8.884], [5.905, 0.94, 9.223], [2.884, 5.699, 13.704], [4.182, 4.888, 10.904], [1.749, 4.884, 9.299], [6.353, 4.644, 8.221], [8.553, 8.902, 7.466], [1.846, 4.671, 14.507], [1.719, 0.686, 8.565], [10.166, 1.418, 14.363], [0.769, 9.473, 11.83], [9.762, 9.941, 11.582], [4.727, 8.243, 9.312], [9.995, 3.653, 13.05], [2.967, 1.622, 5.996], [2.766, 3.223, 5.685], [8.082, 9.222, 8.963], [2.188, 3.916, 8.054], [6.074, 8.663, 11.497], [3.319, 1.83, 10.562], [8.873, 7.211, 5.437], [7.969, 4.474, 8.431], [9.904, 9.843, 5.425], [2.728, 4.519, 6.639], [10.453, 6.9, 11.766], [0.227, 0.651, 5.966], [0.451, 7.987, 6.807], [4.494, 1.259, 5.503], [6.079, 3.94, 11.961], [9.191, 9.745, 10.013], [6.681, 1.714, 10.506], [3.087, 8.381, 9.33], [1.856, 1.667, 9.855], [2.667, 7.834, 10.758], [8.563, 2.838, 6.043], [3.08, 1.432, 12.12], [8.208, 5.837, 6.013], [5.508, 1.597, 13.076], [2.876, 1.287, 7.59], [4.047, 3.289, 10.502], [8.455, 3.114, 7.657], [5.592, 3.574, 5.909], [3.635, 4.995, 12.452], [9.53, 8.482, 6.253], [0.432, 0.506, 7.582], [6.58, 5.996, 5.966], [1.726, 0.815, 5.304], [3.175, 5.51, 9.818], [4.114, 5.325, 6.9], [0.811, 6.047, 8.593], [7.326, 1.817, 5.628], [5.917, 7.643, 10.212], [4.42, 0.805, 9.885], [4.025, 0.861, 13.286], [5.419, 8.662, 12.944], [1.43, 6.865, 7.341], [9.488, 2.071, 13.048], [1.761, 5.754, 6.19], [6.509, 2.392, 11.987], [8.321, 4.412, 9.949], [8.563, 4.352, 5.358], [5.486, 6.076, 10.834], [5.712, 1.647, 7.742], [7.386, 7.756, 9.515], [5.797, 2.002, 6.171], [8.826, 9.101, 12.623], [2.737, 7.598, 7.971], [9.898, 2.016, 5.662], [8.076, 3.039, 20.883], [9.55, 10.038, 22.267], [7.213, 3.28, 17.342], [9.552, 3.038, 22.267], [1.713, 8.288, 21.164], [6.744, 8.302, 19.078], [0.346, 4.786, 22.635], [2.826, 6.538, 20.88], [4.17, 8.077, 16.06], [5.547, 6.54, 20.686], [8.405, 1.289, 22.696], [3.154, 4.788, 22.694], [8.074, 6.541, 20.883], [7.74, 1.094, 15.439], [0.551, 6.316, 18.514], [5.519, 6.854, 15.243], [0.345, 8.289, 22.638], [6.317, 5.121, 14.432], [5.546, 10.038, 20.686], [5.37, 10.017, 18.554], [2.043, 6.765, 17.146], [8.19, 8.544, 17.584], [0.3, 3.037, 20.679], [5.594, 1.288, 22.642], [2.828, 3.038, 20.879], [8.406, 8.29, 22.696], [4.3, 3.037, 22.27], [2.334, 2.83, 17.045], [6.963, 1.289, 21.171], [3.153, 1.289, 22.693], [3.842, 5.677, 15.098], [9.327, 9.958, 18.253], [6.965, 4.789, 21.169], [1.296, 1.193, 19.093], [5.354, 6.622, 18.614], [2.705, 8.716, 17.228], [0.297, 10.037, 20.68], [6.697, 4.971, 19.057], [0.298, 6.539, 20.681], [8.406, 4.791, 22.695], [5.617, 3.187, 18.404], [6.961, 8.29, 21.173], [1.715, 4.786, 21.164], [1.766, 4.757, 19.021], [10.285, 4.865, 14.766], [8.246, 5.001, 17.53], [1.053, 10.003, 16.88], [4.297, 10.038, 22.27], [1.306, 8.403, 18.974], [9.776, 6.637, 14.369], [4.346, 5.021, 17.884], [9.811, 0.519, 16.076], [1.714, 1.288, 21.163], [9.55, 6.539, 22.267], [6.696, 6.647, 16.981], [5.595, 4.787, 22.64], [0.547, 4.798, 16.749], [4.298, 6.537, 22.27], [5.549, 3.037, 20.685], [2.628, 4.843, 16.593], [7.838, 2.367, 13.001], [4.949, 2.576, 16.572], [3.152, 8.288, 22.692], [9.654, 4.577, 18.82], [0.345, 1.289, 22.635], [6.181, 1.306, 18.993], [8.593, 4.32, 15.655], [9.294, 6.89, 17.694], [0.622, 3.021, 18.414], [2.825, 10.038, 20.88], [8.074, 10.039, 20.883], [5.593, 8.288, 22.645], [9.898, 2.063, 17.248], [2.202, 7.089, 13.37], [6.358, 8.847, 14.296], [4.247, 9.752, 13.073], [6.363, 5.561, 12.648], [7.167, 9.986, 15.336], [9.717, 4.974, 11.284], [8.721, 9.214, 15.749], [3.743, 0.139, 17.498], [9.139, 7.39, 12.883], [0.509, 10.088, 18.782], [1.439, 7.861, 11.942], [4.13, 8.269, 18.708], [6.481, 9.63, 16.939], [3.456, 1.118, 14.758], [5.163, 7.064, 13.223], [6.813, 3.03, 15.214], [7.946, 6.207, 12.37], [9.697, 1.079, 11.802], [3.487, 1.584, 16.427]]}, "structure_after_r2SCAN": {"cell_angstrom": [10.5, 10.5, 28.0], "elements": "O O O Si O Si Si Si Si O O O Si O O Si O O Si O Si O O Si O Si O Si O Si O O O O O Si O O Si O Si O O O O O O Si O O O O O O O Si O Si Si Si Si O Si O O O O O Si O O O O Hf O Hf Hf O O O O O O O O O Hf Hf O O O Hf O Hf O O O O Hf O Hf O O O Hf O Hf Hf O O O O Hf Hf Hf O Hf Hf O Hf O O O Hf Hf Hf O O O Hf O Hf O O O O O O O O Hf O O O O O O O Al Al Lu O O Al Al Al O O O O Lu O O Al", "tags": "10100111100101111100001100001000111111010101001000010001111010110101010022122122122221112121112222212211211121221221111211112212122111212111122211111111111111111111", "positions_angstrom": [[1.01, 4.294, 10.519], [8.64, 5.703, 7.584], [2.258, 9.773, 9.091], [5.654, 4.928, 6.774], [6.681, 10.021, 8.884], [5.89, 0.935, 9.203], [2.83, 5.744, 13.596], [4.213, 4.898, 10.849], [1.784, 4.9, 9.289], [6.353, 4.644, 8.221], [8.553, 8.902, 7.466], [1.773, 4.735, 14.394], [1.719, 0.686, 8.565], [10.116, 1.596, 14.239], [0.774, 9.617, 11.837], [9.761, 10.051, 11.539], [4.729, 8.264, 9.25], [9.929, 3.807, 12.909], [2.967, 1.622, 5.996], [2.766, 3.223, 5.685], [8.082, 9.222, 8.963], [2.188, 3.916, 8.054], [6.068, 8.739, 11.408], [3.306, 1.867, 10.501], [8.873, 7.211, 5.437], [7.969, 4.474, 8.431], [9.904, 9.843, 5.425], [2.728, 4.519, 6.639], [10.417, 7.087, 11.692], [0.227, 0.651, 5.966], [0.451, 7.987, 6.807], [4.494, 1.259, 5.503], [6.007, 4.019, 11.852], [9.202, 9.764, 9.991], [6.66, 1.74, 10.47], [3.093, 8.399, 9.309], [1.831, 1.689, 9.833], [2.689, 7.888, 10.757], [8.563, 2.838, 6.043], [3.042, 1.547, 12.07], [8.208, 5.837, 6.013], [5.474, 1.706, 13.036], [2.876, 1.287, 7.59], [4.054, 3.309, 10.409], [8.455, 3.114, 7.657], [5.592, 3.574, 5.909], [3.614, 5.025, 12.381], [9.53, 8.482, 6.253], [0.432, 0.506, 7.582], [6.58, 5.996, 5.966], [1.726, 0.815, 5.304], [3.21, 5.546, 9.773], [4.114, 5.325, 6.9], [0.811, 6.047, 8.593], [7.326, 1.817, 5.628], [5.917, 7.682, 10.151], [4.408, 0.804, 9.886], [3.986, 0.952, 13.21], [5.367, 8.746, 12.828], [1.43, 6.865, 7.341], [9.449, 2.223, 12.904], [1.761, 5.754, 6.19], [6.465, 2.474, 11.905], [8.3, 4.394, 9.957], [8.563, 4.352, 5.358], [5.498, 6.131, 10.788], [5.712, 1.647, 7.742], [7.404, 7.755, 9.498], [5.797, 2.002, 6.171], [8.809, 9.248, 12.599], [2.737, 7.598, 7.971], [9.898, 2.016, 5.662], [7.957, 3.172, 20.728], [9.431, 10.171, 22.113], [7.115, 3.401, 17.194], [9.433, 3.171, 22.113], [1.594, 8.42, 21.01], [6.647, 8.43, 18.924], [0.227, 4.919, 22.481], [2.707, 6.67, 20.725], [4.095, 8.154, 15.936], [5.428, 6.672, 20.532], [8.286, 1.422, 22.542], [3.035, 4.921, 22.54], [7.955, 6.674, 20.729], [7.681, 1.191, 15.307], [0.452, 6.439, 18.355], [5.444, 6.938, 15.092], [0.226, 8.421, 22.484], [6.251, 5.211, 14.299], [5.427, 10.171, 20.532], [5.285, 10.144, 18.393], [1.971, 6.874, 17.025], [8.11, 8.667, 17.434], [0.18, 3.17, 20.525], [5.475, 1.42, 22.488], [2.709, 3.171, 20.725], [8.286, 8.423, 22.542], [4.181, 3.17, 22.115], [2.237, 2.94, 16.932], [6.844, 1.422, 21.017], [3.034, 1.422, 22.538], [3.785, 5.741, 14.99], [9.23, 10.073, 18.118], [6.846, 4.922, 21.015], [1.192, 1.314, 18.946], [5.252, 6.757, 18.457], [2.626, 8.823, 17.069], [0.178, 10.17, 20.526], [6.602, 5.101, 18.913], [0.178, 6.671, 20.526], [8.287, 4.924, 22.541], [5.526, 3.316, 18.252], [6.842, 8.422, 21.018], [1.596, 4.919, 21.01], [1.656, 4.879, 18.882], [10.211, 4.99, 14.639], [8.136, 5.135, 17.373], [0.969, 10.124, 16.734], [4.178, 10.17, 22.116], [1.206, 8.533, 18.828], [9.738, 6.784, 14.314], [4.255, 5.14, 17.766], [9.733, 0.641, 15.91], [1.595, 1.421, 21.009], [9.431, 6.671, 22.113], [6.611, 6.759, 16.838], [5.475, 4.92, 22.486], [0.47, 4.92, 16.608], [4.178, 6.67, 22.116], [5.43, 3.17, 20.531], [2.55, 4.949, 16.472], [7.795, 2.488, 12.906], [4.841, 2.714, 16.434], [3.033, 8.421, 22.538], [9.551, 4.701, 18.65], [0.226, 1.422, 22.481], [6.095, 1.432, 18.847], [8.522, 4.432, 15.522], [9.198, 7.011, 17.554], [0.508, 3.142, 18.259], [2.706, 10.171, 20.726], [7.955, 10.172, 20.729], [5.474, 8.421, 22.491], [9.804, 2.167, 17.103], [2.154, 7.144, 13.296], [6.305, 8.915, 14.18], [4.216, 9.853, 12.956], [6.348, 5.649, 12.521], [7.11, 10.082, 15.184], [9.744, 5.148, 11.144], [8.657, 9.319, 15.614], [3.653, 0.263, 17.377], [9.104, 7.525, 12.821], [0.417, 10.212, 18.616], [1.426, 7.992, 11.897], [4.033, 8.401, 18.569], [6.397, 9.758, 16.784], [3.397, 1.175, 14.674], [5.077, 7.158, 13.101], [6.735, 3.128, 15.068], [7.93, 6.321, 12.308], [9.656, 1.198, 11.689], [3.389, 1.702, 16.315]]}, "run_times": ["melt and quench of 2 cells with the learned potential PET-MAD, 64 runs (164 atoms): 2,126 to 6,002 s each on 4 vCPUs (AMD EPYC, Intel Xeon).", "r²SCAN relaxation, 128 runs (164 atoms): 113 to 1,000 s each on 16 vCPUs (AMD EPYC, Intel Xeon).", "HSE06 single point, 4 runs (164 atoms): 379 to 558 s each on 16 vCPUs (AMD EPYC)."]}